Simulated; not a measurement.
{"formula": "GeSb2Se4", "space_group": "R-3m", "property": "spin–orbit splittings at the band edges", "method": {"name": "r²SCAN with spin–orbit coupling", "program": "dft", "known_error": "In our tests on 11 semiconductors with no atom heavier than tellurium, r²SCAN's split-off energies were typically 5% under the measured ones (in Carrier and Wei, arXiv:cond-mat/0403409), while its gaps are usually too narrow, and its spin splittings have had only one test against measurement (Sakano et al., arXiv:1205.3005)."}, "notes": ["The bands, and so the gap, were made self-consistent with spin–orbit coupling, with no atom moved.", "The crystal has an inversion, which with time reversal keeps every level twofold, so no band's spins are split.", "Coordinates of k are in the reciprocal axes of the conventional cell.", "The remaining notes are on the crystal's structure and ground state.", "The ground state's two gaps alone don't show whether spin–orbit coupling has inverted the bands."], "caution": "Some of these results are doubtful; see the notes after them.", "structure": {"cell": {"a": 4.009, "c": 38.682}, "sites": [["Ge", "3a", 0, 0, 0], ["Sb", "6c", 0, 0, 0.4236], ["Se", "6c", 0, 0, 0.1302], ["Se", "6c", 0, 0, 0.2923]], "relaxed_in": "r²SCAN+rVV10", "starting_structure": "a calculated one from the Open Quantum Materials Database"}, "values": {"r²SCAN_gap_without_the_coupling_eV": 0.29, "r²SCAN_gap_with_the_coupling_eV": 0.2, "valence_top_at": "zone-boundary point k = (0, 0, 1.5)", "conduction_bottom_at": "zone-boundary point k = (0, 0, 1.5)", "valence_spin_splitting_meV": 0, "valence_spin_splitting_coefficient_α_eV_Å": 0, "conduction_spin_splitting_meV": 0, "conduction_spin_splitting_coefficient_α_eV_Å": 0}, "ground_state": {"method": "r²SCAN+rVV10", "program": "dft", "energy_above_hull_meV_per_atom": 30, "magnetic_order": "none"}, "notes_on_the_results": {"notes": ["In so narrow a gap the coupling may have inverted the bands, which this calculation doesn't check.", "Without the coupling, the conduction edge at the zone-boundary point k = (0, 0, 1.5) has three levels within 626 meV. With it, the second pair of levels there lies 601 meV higher than the first, and the third 896 meV higher. The closest fit to one threefold level has a split-off energy of 494 meV. That doesn't count as a value, since levels so far apart may be unrelated, and fit by chance.", "Without the coupling, the valence edge isn't a threefold level that lies clear of the other bands, so it gets no split-off energy.", "The remaining notes are on the crystal's structure and ground state.", "In r²SCAN+rVV10, a gap as narrow as this crystal's is often half the real one, or less."]}, "run_times": {"this_property": ["r²SCAN single point, 2 runs (7 atoms): 5 s (64 k-points) and 7 s (256 k-points) on 4 vCPUs (AMD EPYC).", "r²SCAN single point with band energies, 3 runs (7 atoms, 128 k-points): from 5 s (bands at 3 k-points) to 12 s (bands at 89 k-points) on 4 vCPUs, summing to 23 s.", "r²SCAN+SOC single point with band energies (7 atoms, 100 k-points, with a search for the band edges over many further k-points): 10 s on 16 vCPUs (AMD EPYC).", "Together these used 5.0 vCPU-minutes."]}}